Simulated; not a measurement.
{"material": "amorphous SiO₂/largely crystalline HfO₂ with an oxide layer of 75% Ca and 25% Ra", "family": "dipole layers between amorphous silica and largely crystalline hafnia", "design": {"dopant": "Ca", "codopant": "Ra", "share": 25}, "added_cations_1e14_per_cm2": {"Ca": 5.44, "Ra": 1.81}, "method": "Learned potentials made this structure. NEP89 quenched the two films, and PET-MAD relaxed them, and then, with every mass set to 25 u, melted the middle of the stack at 5000 K, held it at 3200 K for 4.5 ps, cooled it to 1400 K in 9 ps and then to 100 K, and relaxed it. r²SCAN at 500 eV (PAW, Γ point, dipole correction) then relaxed it for up to 12 steps, towards 0.12 eV/Å. Atoms tagged 0 stayed where the potentials put them, and those tagged 2 moved as one body. The undoped stacks' and crystalline oxides' values were calculated beforehand in the DFT code, with the same PAW files. A threshold shift is the vacuum step of a blank, which is the same stack with a layer of HfO₂, less this stack's.", "check_against_measurements": "This method missed its check: for six elements, differences between mean shifts were 0.32 V off, where 0.25 was allowed and predicting no change gives 0.44. That supports a large change's direction, and not its size. The other quantities are unchecked. No measured shift was compared for Ca. No measured shift was compared for Ra.", "limits": "There is no silicon channel, gate metal or fixed charge, and the layer was put at the interface by hand. The potentials have no explicit long-range electrostatics. PET-MAD's energies favour large dipoles more than r²SCAN's do, so it probably exaggerates differences between layers. The slab's free faces can set its gap. The melt's height is fixed by an assumed volume for each oxide, which the added thickness mostly repeats.", "note": "This is one small glass. Its step scatters from glass to glass by 0.6 to 1.2 V, depending on the layer, so only the mean of many is a prediction. A state's shares are as the DFT code divides it among the atoms, and another division would give other shares.", "zero_of_the_shifts": "The blank only adds HfO₂ to HfO₂, which should shift nothing, yet its vacuum step lies 0.26 ± 0.05 V from that of the stack with no layer, for an unknown cause. So the zero of these shifts is unsure by about that much, and those from the blank were mostly more negative than the measured ones.", "threshold_shift_of_all_cells_V": {"mean": -1.107, "standard_error": 0.083, "cells": 127, "mean_from_the_stack_with_no_layer": -0.846}, "r2SCAN": {"vacuum_step_hafnia_less_silica_eV": -0.903, "slab_gap_eV": 3.89, "highest_filled_state_shares": {"O": 0.94, "Si": 0.01, "Hf": 0.02, "Ca": 0.01, "Ra": 0.03}, "lowest_empty_state_shares": {"O": 0.4, "Si": 0.0, "Hf": 0.59, "Ca": 0.0, "Ra": 0.01}, "threshold_shift_V": -1.003, "largest_force_left_eV_per_angstrom": 0.506, "dopants": {"Ca": {"effective_coordination_number": 4.93, "oxygen_bond_angstrom": 2.345, "share_of_its_oxygens_on_Si": 0.55, "share_of_its_oxygens_on_Hf": 0.5}, "Ra": {"effective_coordination_number": 4.75, "oxygen_bond_angstrom": 2.719, "share_of_its_oxygens_on_Si": 0.09, "share_of_its_oxygens_on_Hf": 0.91}}, "Si_O_Si_bridges": 45, "oxygens_on_one_Si": 7, "O_O_bonds": 0}, "structure_from_the_learned_potentials": {"cell_angstrom": [10.5, 10.5, 29.0], "elements": "O O O O O Si O Si O O O O Si O Si O Si O Si O O O O Si O Si Si Si O Si O O O Si O Si Si O Si Si O O Si O O Si O Si O O O O O O O Si Si O O O O Si O O O O O O Si O O Si O Hf O O O O Hf Hf O O Hf O O Hf O O Hf O Hf O O O O O Hf O Hf O O O O O O O Hf O O O Hf Hf Hf O O Hf O Hf Hf O O O Hf Hf Hf O O O O O O Hf Hf Hf O O Hf O O O O O O Hf Ca O O Ca O Ra Ca O Ra Ca O O Ca Ca O O", "tags": "0001011101010110011000000001011011100000001011011100110001011111101111011222212112112211212122221211222212212112211212122211112221121112111112121111111111111111", "positions_angstrom": [[1.98, 3.914, 7.924], [7.871, 2.614, 8.041], [5.545, 5.747, 6.545], [7.098, 9.975, 9.477], [4.013, 0.08, 5.965], [10.086, 8.674, 12.062], [5.602, 5.423, 10.297], [9.688, 5.879, 11.118], [9.98, 6.447, 5.164], [7.346, 0.982, 11.682], [4.756, 4.007, 8.313], [4.857, 9.118, 12.655], [0.583, 4.335, 8.653], [5.846, 7.998, 10.476], [3.909, 10.159, 11.875], [0.914, 9.46, 8.903], [7.845, 2.907, 6.426], [10.396, 7.292, 11.285], [2.111, 10.433, 9.53], [8.814, 4.104, 5.905], [8.344, 1.584, 5.591], [6.611, 7.559, 8.222], [1.002, 4.284, 5.51], [5.262, 9.753, 6.581], [1.362, 9.98, 6.389], [8.335, 0.04, 6.113], [10.143, 5.045, 6.004], [1.34, 0.573, 12.183], [5.351, 8.254, 5.958], [6.477, 6.583, 10.965], [0.129, 1.043, 13.162], [2.798, 0.661, 8.217], [9.694, 5.03, 12.472], [8.073, 10.451, 10.66], [9.998, 8.601, 13.656], [9.176, 7.733, 5.802], [5.084, 4.227, 6.744], [10.095, 8.07, 7.099], [2.203, 3.553, 6.335], [0.196, 9.522, 7.454], [6.27, 3.27, 6.176], [4.989, 9.603, 8.168], [3.713, 2.612, 12.157], [9.394, 0.018, 7.368], [9.16, 0.839, 9.833], [5.019, 3.978, 9.907], [2.123, 1.965, 6.03], [5.546, 7.891, 13.565], [0.794, 9.606, 11.621], [4.325, 3.076, 13.567], [6.756, 10.362, 6.452], [8.835, 9.25, 5.184], [3.301, 9.682, 10.426], [8.664, 9.209, 11.452], [10.26, 2.956, 8.826], [2.582, 0.539, 6.618], [6.294, 7.138, 6.675], [2.137, 2.34, 12.55], [7.734, 7.048, 5.994], [6.148, 6.662, 12.574], [8.529, 3.108, 10.657], [7.169, 2.59, 11.473], [6.084, 2.837, 10.3], [8.071, 6.197, 10.767], [1.563, 1.09, 10.566], [10.331, 5.324, 7.606], [3.744, 3.635, 10.866], [0.273, 5.028, 10.121], [8.886, 2.319, 9.254], [4.455, 1.186, 11.71], [3.7, 4.014, 5.927], [6.073, 8.811, 9.099], [1.287, 2.198, 20.203], [1.668, 7.429, 22.309], [5.165, 0.746, 23.836], [10.417, 1.059, 22.01], [5.164, 3.553, 23.774], [7.051, 6.575, 17.732], [8.668, 2.179, 22.304], [4.842, 0.631, 17.764], [9.986, 8.836, 16.488], [1.665, 0.746, 23.832], [3.426, 5.64, 19.629], [5.574, 1.832, 20.187], [5.169, 8.806, 23.782], [5.168, 7.43, 22.313], [4.375, 7.386, 14.577], [2.112, 7.233, 20.208], [3.418, 10.095, 23.408], [1.583, 9.724, 19.324], [10.419, 10.097, 23.406], [4.772, 1.005, 15.793], [3.417, 1.06, 22.016], [8.668, 5.994, 23.834], [5.163, 5.992, 23.836], [6.921, 8.838, 21.831], [2.108, 3.048, 18.227], [10.417, 6.312, 22.014], [9.979, 2.723, 16.367], [5.444, 4.852, 19.801], [1.666, 5.993, 23.83], [3.417, 6.313, 22.014], [1.664, 3.553, 23.769], [6.917, 6.314, 22.021], [1.712, 0.052, 15.481], [3.411, 3.583, 21.819], [10.415, 4.842, 23.398], [8.741, 3.942, 15.349], [10.417, 8.833, 21.828], [3.515, 4.406, 17.965], [10.022, 3.695, 19.648], [3.413, 4.843, 23.4], [5.166, 2.179, 22.307], [8.468, 7.454, 20.214], [6.853, 0.654, 18.139], [6.919, 10.096, 23.412], [3.327, 1.612, 18.411], [1.666, 2.178, 22.3], [6.965, 0.113, 20.037], [1.67, 8.804, 23.778], [8.666, 3.555, 23.773], [10.412, 3.584, 21.816], [7.682, 4.814, 16.895], [6.875, 6.458, 19.727], [0.174, 0.485, 19.771], [5.208, 9.798, 19.606], [6.915, 3.587, 21.821], [6.917, 1.064, 22.022], [8.669, 8.805, 23.786], [10.447, 2.007, 18.275], [1.438, 3.066, 16.27], [6.915, 4.844, 23.405], [6.708, 3.325, 19.623], [3.467, 8.708, 19.387], [8.904, 10.106, 19.642], [8.672, 0.747, 23.833], [10.428, 10.06, 15.016], [8.201, 4.81, 19.704], [6.331, 5.013, 15.459], [2.69, 10.402, 12.961], [5.014, 7.281, 20.21], [3.426, 8.837, 21.826], [3.913, 9.413, 17.467], [8.668, 7.432, 22.314], [4.445, 5.923, 16.339], [9.627, 4.335, 17.696], [3.499, 6.991, 18.173], [3.554, 9.428, 15.231], [7.072, 3.344, 12.849], [7.535, 9.075, 16.59], [2.751, 1.928, 14.836], [6.796, 8.45, 14.348], [0.083, 7.413, 18.597], [0.065, 3.097, 11.931], [9.224, 1.025, 15.705], [6.743, 3.299, 17.62], [7.799, 5.294, 13.657], [6.145, 2.684, 14.816], [8.563, 2.233, 20.203], [1.348, 4.662, 19.404]]}, "structure_after_r2SCAN": {"cell_angstrom": [10.5, 10.5, 29.0], "elements": "O O O O O Si O Si O O O O Si O Si O Si O Si O O O O Si O Si Si Si O Si O O O Si O Si Si O Si Si O O Si O O Si O Si O O O O O O O Si Si O O O O Si O O O O O O Si O O Si O Hf O O O O Hf Hf O O Hf O O Hf O O Hf O Hf O O O O O Hf O Hf O O O O O O O Hf O O O Hf Hf Hf O O Hf O Hf Hf O O O Hf Hf Hf O O O O O O Hf Hf Hf O O Hf O O O O O O Hf Ca O O Ca O Ra Ca O Ra Ca O O Ca Ca O O", "tags": "0001011101010110011000000001011011100000001011011100110001011111101111011222212112112211212122221211222212212112211212122211112221121112111112121111111111111111", "positions_angstrom": [[1.98, 3.914, 7.924], [7.871, 2.614, 8.041], [5.545, 5.747, 6.545], [7.08, 9.968, 9.539], [4.013, 0.08, 5.965], [10.104, 8.741, 12.074], [5.574, 5.405, 10.195], [9.607, 5.909, 11.156], [9.98, 6.447, 5.164], [7.33, 1.049, 11.714], [4.756, 4.007, 8.313], [4.959, 9.235, 12.652], [0.583, 4.335, 8.653], [5.741, 7.998, 10.446], [3.922, 10.217, 11.897], [0.914, 9.46, 8.903], [7.845, 2.907, 6.426], [10.321, 7.32, 11.325], [2.111, 10.445, 9.54], [8.814, 4.104, 5.905], [8.344, 1.584, 5.591], [6.611, 7.559, 8.222], [1.002, 4.284, 5.51], [5.262, 9.753, 6.581], [1.362, 9.98, 6.389], [8.335, 0.04, 6.113], [10.143, 5.045, 6.004], [1.317, 0.614, 12.142], [5.351, 8.254, 5.958], [6.317, 6.575, 10.96], [-0.012, 1.057, 12.98], [2.798, 0.661, 8.217], [9.611, 5.057, 12.501], [8.054, 10.499, 10.705], [10.106, 8.749, 13.672], [9.176, 7.733, 5.802], [5.084, 4.227, 6.744], [10.095, 8.07, 7.099], [2.203, 3.553, 6.335], [0.196, 9.522, 7.454], [6.27, 3.27, 6.176], [4.989, 9.603, 8.168], [3.628, 2.668, 12.221], [9.394, 0.018, 7.368], [9.131, 0.868, 9.845], [4.967, 3.952, 9.906], [2.123, 1.965, 6.03], [5.504, 7.891, 13.51], [0.804, 9.635, 11.528], [4.164, 3.241, 13.61], [6.756, 10.362, 6.452], [8.835, 9.25, 5.184], [3.341, 9.747, 10.428], [8.663, 9.282, 11.515], [10.26, 2.956, 8.826], [2.582, 0.539, 6.618], [6.294, 7.138, 6.675], [2.06, 2.313, 12.596], [7.734, 7.048, 5.994], [5.733, 6.59, 12.485], [8.48, 3.158, 10.642], [7.115, 2.651, 11.471], [6.033, 2.808, 10.278], [7.948, 6.26, 10.909], [1.579, 1.138, 10.535], [10.331, 5.324, 7.606], [3.695, 3.646, 10.884], [0.189, 5.052, 10.117], [8.874, 2.346, 9.268], [4.423, 1.266, 11.819], [3.7, 4.014, 5.927], [6.066, 8.814, 9.102], [0.961, 2.57, 20.087], [1.232, 7.853, 22.215], [4.729, 1.17, 23.743], [9.981, 1.483, 21.917], [4.728, 3.977, 23.681], [6.56, 6.976, 17.606], [8.232, 2.603, 22.21], [4.512, 0.92, 17.688], [9.62, 9.281, 16.417], [1.229, 1.17, 23.738], [2.921, 6.031, 19.584], [5.136, 2.238, 20.059], [4.733, 9.23, 23.689], [4.732, 7.854, 22.22], [4.368, 7.716, 14.653], [1.656, 7.657, 20.142], [2.982, 10.519, 23.314], [1.204, 10.167, 19.228], [9.983, 10.521, 23.313], [4.714, 1.092, 15.694], [2.981, 1.484, 21.923], [8.232, 6.418, 23.74], [4.726, 6.416, 23.743], [6.485, 9.262, 21.738], [1.678, 3.444, 18.132], [9.981, 6.736, 21.921], [9.604, 3.071, 16.276], [5.001, 5.265, 19.716], [1.23, 6.417, 23.736], [2.981, 6.737, 21.92], [1.228, 3.977, 23.676], [6.48, 6.738, 21.928], [1.496, 0.382, 15.405], [2.974, 4.007, 21.726], [9.978, 5.266, 23.305], [8.356, 4.275, 15.298], [9.981, 9.257, 21.735], [3.082, 4.79, 17.947], [9.58, 4.132, 19.534], [2.977, 5.267, 23.307], [4.73, 2.603, 22.214], [7.979, 7.879, 20.131], [6.509, 0.93, 18.068], [6.482, 10.52, 23.319], [2.929, 2.054, 17.741], [1.23, 2.602, 22.207], [6.569, 0.475, 19.968], [1.234, 9.228, 23.684], [8.23, 3.979, 23.679], [9.976, 4.008, 21.722], [7.314, 5.204, 16.837], [6.413, 6.876, 19.61], [-0.226, 0.882, 19.694], [4.744, 10.243, 19.573], [6.479, 4.011, 21.728], [6.481, 1.488, 21.929], [8.233, 9.229, 23.692], [10.008, 2.419, 18.203], [1.032, 3.48, 16.165], [6.479, 5.268, 23.312], [6.27, 3.747, 19.546], [3.038, 9.084, 19.298], [8.52, 10.51, 19.627], [8.236, 1.171, 23.74], [10.228, 10.373, 14.914], [7.766, 5.246, 19.554], [5.985, 5.257, 15.4], [2.644, 10.373, 12.923], [4.585, 7.716, 20.129], [2.99, 9.261, 21.733], [3.583, 9.714, 17.391], [8.232, 7.856, 22.22], [4.228, 6.296, 16.425], [9.28, 4.772, 17.592], [3.032, 7.349, 18.119], [3.306, 9.66, 15.143], [6.954, 3.489, 12.788], [7.117, 9.511, 16.222], [2.646, 2.265, 15.082], [6.958, 8.029, 14.115], [-0.41, 7.82, 18.527], [0.007, 3.146, 11.947], [8.968, 1.405, 15.438], [6.416, 3.645, 17.558], [7.626, 5.607, 13.596], [6.043, 2.963, 14.792], [8.128, 2.671, 20.12], [0.908, 5.082, 19.368]]}, "run_times": ["melt and quench of 2 cells with the learned potential PET-MAD, 64 runs (160 atoms): 3,443 to 6,582 s each on 4 vCPUs (AMD EPYC, Intel Xeon).", "r²SCAN relaxation, 127 runs (160 atoms): 231 to 2,718 s each on 16 vCPUs (AMD EPYC, Intel Xeon).", "HSE06 single point, 4 runs (160 atoms): 812 to 946 s each on 16 vCPUs (Intel Xeon)."]}